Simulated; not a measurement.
{"material": "NbSn₂ on Si(110)", "family": "metallic compounds on silicon and germanium", "design": {"semiconductor": "Si", "face": "(110)", "contact": "NbSn2"}, "name": "NbSn₂ on Si(110)", "semiconductor": "Si", "semiconductor_face": "(110)", "contact": "NbSn2", "contact_structure": "relaxed from COD 1528219", "contact_space_group": "Fddd", "spin": "none, so any magnetic order is left out", "terminating_element": null, "segregated_element": null, "method": "Periodic cells of alternating semiconductor and contact, each with two interfaces and its own orientation of the contact, which takes the strain. The learned potential PET-MAD chose each cell's endings and arrangement. Our DFT code then relaxed all but the semiconductor's middle in r²SCAN (PAW, 480 eV). A barrier joins r²SCAN's Fermi level to the bulk's HSE06 band edges through the electrostatic potential in that middle, with spin–orbit coupling in the valence edge. It and the interface energy are means of the cell's two interfaces. The interface energy is against the bulk semiconductor and the strained contact, whose strain energy is the learned potential's, at the chemical potentials given, which are in the middle of any range that is left free, and against the pure element for any added atoms. That with no reservoir has each cell at the potentials that favour it least, of those that the two crystals allow. A relaxation has settled once its forces are under 0.12 eV/Å and the next step promises under 0.03 eV, or once they are under 0.35 eV/Å and two steps have gained under 0.03 eV.", "check_against_measurements": {"summary": "This method failed its comparison with measurements on such contacts. Against published barriers of 12 compound contacts on Si and Ge, half of them sputtered nitrides and most with one reading, it was 0.30 eV off (root mean square). The difference between two contacts was 0.36 eV off, which is worse than the 0.26 eV of predicting none, and had the right sign in only 7 of 18 pairs that differ by 0.2 eV or more. Three of the nitrides, including the worst miss, had an amorphous layer at the interface, which the calculation lacks, but it fails without them too. SiGe and interface energies are unchecked. So these values are this method's, and aren't known to be a real contact's.", "properties": {}}, "notes": ["every interface is clean and at 0 K; the search lets the outer 3 to 4 Å of each crystal mix, which for a reactive metal can take up most or all of the contact, as that may be only 11 Å thick", "the search is short and can miss the lowest arrangement, and the barriers have no image lowering or band bending", "the k-mesh is shifted to leave out the zone's centre, so states at a band's very edge aren't sampled; a negative barrier means that the Fermi level lies in the band, and its size is rough", "VASP supplied the band edges' small steps from the k-mesh to the true extrema, and the spin–orbit shift"], "caution": "Some of these results are doubtful; see the notes after them.", "electron_barrier_eV": 0.56, "hole_barrier_eV": 0.56, "hse06_band_gap_eV": 1.12, "interface_energy_J_per_m2": 0.91, "interface_energy_with_no_reservoir_J_per_m2": 0.97, "values_are": "means over the cells", "cells_without_a_result": 0, "barrier_standard_error_eV": 0.1, "barrier_standard_error_is": "from these cells' scatter", "chemical_potentials_against_the_elements_eV": {"Si": 0.0, "Nb": -0.3, "Sn": -0.15}, "cells": [{"contact_face": "(001)", "contact_strains_percent": [-2.7, -4.6], "area_angstrom2": 104.6, "formula": "Nb34Si146Sn56", "electron_barrier_eV": 0.85, "hole_barrier_eV": 0.27, "interface_energy_J_per_m2": 0.88, "k_mesh": [6, 2, 1], "largest_force_eV_per_angstrom": 0.06, "relaxation_settled": true, "thickest_mixed_layer_angstrom": 0.0, "contact_atoms": 90, "contact_atoms_over_3.6_angstrom_from_the_semiconductors": 58, "structure_from_the_learned_potential": {"lattice_angstrom": [[0.0, 5.44, 0.0], [-19.232, 0.0, 0.0], [-0.06, 2.688, 45.981]], "species": ["Sn", "Sn", "Sn", "Sn", "Nb", "Nb", "Nb", "Nb", "Nb", "Nb", "Nb", "Nb", "Sn", "Sn", "Sn", "Sn", "Nb", "Si", "Si", "Si", "Si", "Si", "Si", "Si", "Si", "Si", "Si", "Si", "Si", "Si", "Si", "Si", "Si", "Si", "Si", "Si", "Si", "Si", "Si", "Si", "Si", "Si", "Si", "Si", "Si", "Si", "Si", "Si", "Si", "Si", "Si", "Si", "Si", "Si", "Si", "Si", "Si", "Si", "Si", "Si", "Si", "Si", "Si", "Si", "Si", "Si", "Si", "Si", "Si", "Si", "Si", "Si", "Si", "Si", "Si", "Si", "Si", "Si", "Si", "Si", "Si", "Si", "Si", "Si", "Si", "Si", "Si", "Si", "Si", "Si", "Si", "Si", "Si", "Si", "Si", "Si", "Si", "Si", "Si", "Si", "Si", "Si", "Si", "Si", "Si", "Si", "Si", "Si", "Si", "Si", "Si", "Si", "Si", "Si", "Si", "Si", "Si", "Si", "Si", "Si", "Si", "Si", "Si", "Si", "Si", "Si", "Si", "Si", "Si", "Si", "Si", "Si", "Si", "Si", "Si", "Si", "Si", "Si", "Si", "Si", "Si", "Si", "Si", "Si", "Si", "Si", "Si", "Si", "Si", "Si", "Si", "Si", "Si", "Si", "Si", "Si", "Si", "Si", "Si", "Si", "Si", "Si", "Si", "Nb", "Sn", "Sn", "Sn", "Sn", "Nb", "Nb", "Nb", "Nb", "Nb", "Nb", "Nb", "Nb", "Sn", "Sn", "Sn", "Sn", "Sn", "Sn", "Sn", "Sn", "Sn", "Sn", "Sn", "Sn", "Sn", "Sn", "Sn", "Sn", "Nb", "Nb", "Nb", "Nb", "Nb", "Nb", "Nb", "Nb", "Sn", "Sn", "Sn", "Sn", "Sn", "Sn", "Sn", "Sn", "Sn", "Sn", "Sn", "Sn", "Sn", "Sn", "Sn", "Sn", "Nb", "Nb", "Nb", "Nb", "Nb", "Nb", "Nb", "Nb", "Sn", "Sn", "Sn", "Sn", "Sn", "Sn", "Sn", "Sn", "Sn", "Sn", "Sn", "Sn"], "cartesian_positions_angstrom": [[-18.243, 3.409, -16.834], [-3.788, 0.653, -16.65], [-13.47, 0.722, -16.642], [-8.631, 3.41, -16.489], [-15.921, 4.784, -15.686], [-1.336, 2.048, -15.682], [-18.25, 0.688, -15.634], [-13.466, 3.468, -15.545], [-3.806, 3.341, -15.544], [-11.122, 1.986, -15.467], [-8.631, 0.691, -15.451], [-6.141, 4.831, -15.464], [-1.479, 4.739, -14.902], [-15.819, 2.094, -14.886], [-11.048, 4.724, -14.168], [-6.205, 2.084, -14.159], [-18.255, 3.45, -13.908], [-9.272, 2.343, -13.6], [-8.001, 4.468, -13.604], [-13.067, 1.663, -13.583], [-4.2, 5.154, -13.576], [-14.339, 5.06, -13.566], [-2.897, 1.741, -13.559], [-0.369, 1.214, -13.242], [-16.823, 0.12, -13.215], [-16.975, 2.36, -11.935], [-0.313, 4.437, -11.909], [-11.37, 4.14, -11.533], [-15.143, 3.949, -11.575], [-2.155, 2.867, -11.571], [-5.917, 2.684, -11.527], [-13.186, 2.681, -11.474], [-4.104, 4.14, -11.466], [-9.559, 2.712, -11.307], [-7.729, 4.112, -11.307], [-17.272, 1.337, -9.778], [-0.019, 0.036, -9.769], [-15.356, 5.374, -9.683], [-1.934, 1.438, -9.68], [-13.419, 1.306, -9.595], [-3.872, 0.071, -9.587], [-11.508, 5.411, -9.573], [-5.782, 1.407, -9.57], [-9.619, 1.323, -9.468], [-7.67, 0.056, -9.466], [-17.309, 2.704, -7.809], [-19.219, 4.107, -7.803], [-1.912, 2.746, -7.722], [-13.474, 2.686, -7.685], [-15.384, 4.065, -7.725], [-3.822, 4.125, -7.683], [-5.745, 2.767, -7.659], [-11.552, 4.047, -7.664], [-9.614, 2.733, -7.612], [-7.684, 4.08, -7.614], [-13.478, 1.344, -5.759], [-9.621, 1.344, -5.733], [-5.75, 1.37, -5.764], [-1.897, 1.377, -5.79], [-17.314, 1.379, -5.82], [-11.552, -0.005, -5.762], [-7.682, 0.022, -5.73], [-3.824, 0.021, -5.754], [0.013, -0.012, -5.814], [-15.405, -0.012, -5.788], [-11.539, 4.08, -3.846], [-7.693, 4.08, -3.846], [-3.846, 4.08, -3.846], [0.0, 4.08, -3.846], [-15.386, 4.08, -3.846], [-9.616, 2.72, -3.846], [-5.77, 2.72, -3.846], [-1.923, 2.72, -3.846], [-17.309, 2.72, -3.846], [-13.462, 2.72, -3.846], [-9.616, 1.36, -1.923], [-5.77, 1.36, -1.923], [-1.923, 1.36, -1.923], [-17.309, 1.36, -1.923], [-13.462, 1.36, -1.923], [-7.693, 0.0, -1.923], [-3.846, 0.0, -1.923], [-19.232, 0.0, -1.923], [-15.386, 0.0, -1.923], [-11.539, 0.0, -1.923], [-7.693, 4.08, 0.0], [-3.846, 4.08, 0.0], [0.0, 4.08, 0.0], [-15.386, 4.08, 0.0], [-11.539, 4.08, 0.0], [-5.77, 2.72, 0.0], [-1.923, 2.72, 0.0], [-17.309, 2.72, 0.0], [-13.462, 2.72, 0.0], [-9.616, 2.72, 0.0], [-5.77, 1.36, 1.923], [-1.923, 1.36, 1.923], [-17.309, 1.36, 1.923], [-13.462, 1.36, 1.923], [-9.616, 1.36, 1.923], [-3.846, 0.0, 1.923], [-19.232, 0.0, 1.923], [-15.386, 0.0, 1.923], [-11.539, 0.0, 1.923], [-7.693, 0.0, 1.923], [-3.846, 4.08, 3.846], [0.0, 4.08, 3.846], [-15.386, 4.08, 3.846], [-11.539, 4.08, 3.846], [-7.693, 4.08, 3.846], [-1.923, 2.72, 3.846], [-17.309, 2.72, 3.846], [-13.462, 2.72, 3.846], [-9.616, 2.72, 3.846], [-5.77, 2.72, 3.846], [-1.942, 1.364, 5.761], [-17.303, 1.339, 5.732], [-13.446, 1.338, 5.756], [-9.61, 1.371, 5.819], [-5.795, 1.372, 5.788], [-0.012, 0.017, 5.732], [-15.374, -0.011, 5.765], [-11.522, -0.019, 5.792], [-7.706, -0.018, 5.817], [-3.87, 0.015, 5.757], [-19.24, 4.068, 7.612], [-17.311, 2.722, 7.615], [-1.948, 2.757, 7.659], [-15.372, 4.035, 7.664], [-3.869, 4.114, 7.684], [-11.541, 4.052, 7.726], [-5.782, 2.735, 7.724], [-13.453, 2.672, 7.688], [-7.708, 4.093, 7.8], [-9.619, 2.69, 7.814], [-0.022, 0.041, 9.466], [-17.305, 1.306, 9.469], [-1.909, 1.391, 9.565], [-15.42, 5.393, 9.577], [-3.819, 0.056, 9.59], [-13.508, 1.288, 9.594], [-5.756, 1.422, 9.68], [-11.572, 5.357, 9.687], [-7.676, 0.025, 9.761], [-9.656, 1.322, 9.787], [-19.196, 4.092, 11.305], [-17.37, 2.691, 11.31], [-3.583, 4.123, 11.467], [-13.742, 2.657, 11.476], [-1.774, 2.663, 11.524], [-5.523, 2.847, 11.569], [-11.784, 3.925, 11.578], [-15.556, 4.116, 11.536], [-7.383, 4.388, 11.873], [-9.949, 2.334, 11.955], [-10.133, 0.08, 13.218], [-7.4, 1.113, 13.278], [-4.84, 1.695, 13.553], [-12.613, 5.02, 13.574], [-3.505, 5.127, 13.584], [-13.861, 1.635, 13.582], [-18.927, 4.454, 13.601], [-17.666, 2.327, 13.606], [-8.646, 3.458, 13.904], [-1.466, 2.069, 14.15], [-15.856, 4.709, 14.174], [-11.083, 2.074, 14.884], [-6.192, 4.713, 14.951], [-1.559, 4.813, 15.464], [-15.811, 1.966, 15.468], [-18.293, 0.663, 15.456], [-3.877, 3.288, 15.543], [-13.455, 3.422, 15.547], [-8.679, 0.648, 15.647], [-11.016, 4.759, 15.686], [-6.366, 2.016, 15.69], [-18.3, 3.382, 16.498], [-13.472, 0.676, 16.644], [-3.907, 0.608, 16.671], [-8.706, 3.362, 16.838], [-0.656, 0.679, 17.961], [-15.103, 3.397, 17.987], [-10.273, 0.682, 18.156], [-5.452, 3.362, 18.118], [-16.693, 0.639, 17.958], [-11.904, 3.382, 18.117], [-7.096, 0.627, 18.152], [-2.246, 3.36, 17.986], [-18.297, 3.378, 19.557], [-13.479, 0.665, 19.657], [-8.68, 3.374, 19.807], [-3.88, 0.644, 19.661], [-15.898, 4.74, 20.431], [-11.093, 2.026, 20.559], [-6.274, 4.724, 20.557], [-1.466, 2.014, 20.432], [-18.296, 0.658, 20.482], [-13.501, 3.384, 20.569], [-8.683, 0.655, 20.658], [-3.862, 3.366, 20.569], [-1.448, 4.731, 21.382], [-15.908, 2.021, 21.381], [-11.112, 4.75, 21.51], [-6.247, 2.001, 21.509], [-17.483, 4.736, 22.912], [-12.676, 2.026, 23.017], [-7.868, 4.738, 23.07], [-3.058, 2.008, 22.966], [-14.307, 4.744, 22.966], [-9.499, 2.013, 23.072], [-4.69, 4.725, 23.018], [-19.114, 2.018, 22.914], [-1.5, 4.723, 24.484], [-15.869, 2.03, 24.484], [-11.071, 4.74, 24.61], [-6.301, 2.01, 24.611], [-18.304, 3.376, 25.328], [-13.486, 0.662, 25.417], [-8.689, 3.375, 25.504], [-3.891, 0.648, 25.416], [-15.895, 4.746, 25.426], [-11.09, 2.018, 25.553], [-6.288, 4.733, 25.554], [-1.481, 2.007, 25.428], [-18.302, 0.656, 26.185], [-13.505, 3.382, 26.333], [-8.687, 0.655, 26.436], [-3.868, 3.366, 26.331], [-0.656, 3.35, 27.833], [-15.08, 0.662, 27.864], [-10.287, 3.353, 28.02], [-5.502, 0.64, 27.992], [-16.717, 3.406, 27.83], [-11.877, 0.673, 27.993], [-7.092, 3.399, 28.022], [-2.3, 0.653, 27.867]]}, "structure_relaxed_in_r2scan": {"lattice_angstrom": [[0.0, 5.44, 0.0], [-19.232, 0.0, 0.0], [-0.039, 2.691, 46.012]], "species": ["Sn", "Sn", "Sn", "Sn", "Nb", "Nb", "Nb", "Nb", "Nb", "Nb", "Nb", "Nb", "Sn", "Sn", "Sn", "Sn", "Nb", "Si", "Si", "Si", "Si", "Si", "Si", "Si", "Si", "Si", "Si", "Si", "Si", "Si", "Si", "Si", "Si", "Si", "Si", "Si", "Si", "Si", "Si", "Si", "Si", "Si", "Si", "Si", "Si", "Si", "Si", "Si", "Si", "Si", "Si", "Si", "Si", "Si", "Si", "Si", "Si", "Si", "Si", "Si", "Si", "Si", "Si", "Si", "Si", "Si", "Si", "Si", "Si", "Si", "Si", "Si", "Si", "Si", "Si", "Si", "Si", "Si", "Si", "Si", "Si", "Si", "Si", "Si", "Si", "Si", "Si", "Si", "Si", "Si", "Si", "Si", "Si", "Si", "Si", "Si", "Si", "Si", "Si", "Si", "Si", "Si", "Si", "Si", "Si", "Si", "Si", "Si", "Si", "Si", "Si", "Si", "Si", "Si", "Si", "Si", "Si", "Si", "Si", "Si", "Si", "Si", "Si", "Si", "Si", "Si", "Si", "Si", "Si", "Si", "Si", "Si", "Si", "Si", "Si", "Si", "Si", "Si", "Si", "Si", "Si", "Si", "Si", "Si", "Si", "Si", "Si", "Si", "Si", "Si", "Si", "Si", "Si", "Si", "Si", "Si", "Si", "Si", "Si", "Si", "Si", "Si", "Si", "Nb", "Sn", "Sn", "Sn", "Sn", "Nb", "Nb", "Nb", "Nb", "Nb", "Nb", "Nb", "Nb", "Sn", "Sn", "Sn", "Sn", "Sn", "Sn", "Sn", "Sn", "Sn", "Sn", "Sn", "Sn", "Sn", "Sn", "Sn", "Sn", "Nb", "Nb", "Nb", "Nb", "Nb", "Nb", "Nb", "Nb", "Sn", "Sn", "Sn", "Sn", "Sn", "Sn", "Sn", "Sn", "Sn", "Sn", "Sn", "Sn", "Sn", "Sn", "Sn", "Sn", "Nb", "Nb", "Nb", "Nb", "Nb", "Nb", "Nb", "Nb", "Sn", "Sn", "Sn", "Sn", "Sn", "Sn", "Sn", "Sn", "Sn", "Sn", "Sn", "Sn"], "cartesian_positions_angstrom": [[-18.238, 3.411, -16.791], [-3.876, 0.684, -16.622], [-13.415, 0.677, -16.589], [-8.639, 3.397, -16.444], [-15.923, 4.777, -15.706], [-1.347, 2.08, -15.714], [-18.255, 0.691, -15.672], [-13.483, 3.43, -15.558], [-3.819, 3.353, -15.57], [-11.108, 2.004, -15.473], [-8.645, 0.678, -15.464], [-6.172, 4.797, -15.47], [-1.535, 4.792, -14.969], [-15.844, 2.089, -14.884], [-11.059, 4.744, -14.176], [-6.243, 2.054, -14.165], [-18.31, 3.528, -13.865], [-9.216, 2.296, -13.57], [-8.062, 4.511, -13.569], [-13.034, 1.666, -13.579], [-4.257, 5.148, -13.581], [-14.288, 5.029, -13.593], [-2.86, 1.7, -13.572], [-0.185, 1.033, -13.274], [-16.775, 0.118, -13.204], [-16.947, 2.389, -11.938], [-0.337, 4.352, -11.806], [-11.344, 4.155, -11.536], [-15.086, 3.93, -11.571], [-2.225, 2.852, -11.574], [-5.948, 2.649, -11.532], [-13.134, 2.672, -11.459], [-4.159, 4.138, -11.465], [-9.558, 2.682, -11.309], [-7.734, 4.124, -11.306], [-17.261, 1.345, -9.799], [-0.034, 0.053, -9.757], [-15.343, 5.377, -9.696], [-1.969, 1.433, -9.683], [-13.401, 1.299, -9.592], [-3.901, 0.062, -9.588], [-11.498, 5.396, -9.564], [-5.801, 1.408, -9.56], [-9.622, 1.319, -9.456], [-7.679, 0.047, -9.454], [-17.308, 2.707, -7.816], [-19.227, 4.106, -7.799], [-1.925, 2.748, -7.727], [-13.47, 2.685, -7.688], [-15.38, 4.065, -7.734], [-3.836, 4.121, -7.683], [-5.756, 2.765, -7.655], [-11.548, 4.039, -7.658], [-9.614, 2.727, -7.604], [-7.692, 4.076, -7.604], [-13.481, 1.345, -5.761], [-9.623, 1.341, -5.73], [-5.752, 1.369, -5.762], [-1.901, 1.378, -5.793], [-17.316, 1.379, -5.825], [-11.555, -0.006, -5.762], [-7.683, 0.021, -5.729], [-3.826, 0.02, -5.757], [0.012, -0.01, -5.814], [-15.406, -0.013, -5.793], [-11.539, 4.08, -3.846], [-7.693, 4.08, -3.846], [-3.846, 4.08, -3.846], [0.0, 4.08, -3.846], [-15.386, 4.08, -3.846], [-9.616, 2.72, -3.846], [-5.77, 2.72, -3.846], [-1.923, 2.72, -3.846], [-17.309, 2.72, -3.846], [-13.462, 2.72, -3.846], [-9.616, 1.36, -1.923], [-5.77, 1.36, -1.923], [-1.923, 1.36, -1.923], [-17.309, 1.36, -1.923], [-13.462, 1.36, -1.923], [-7.693, 0.0, -1.923], [-3.846, 0.0, -1.923], [-19.232, 0.0, -1.923], [-15.386, 0.0, -1.923], [-11.539, 0.0, -1.923], [-7.693, 4.08, 0.0], [-3.846, 4.08, 0.0], [0.0, 4.08, 0.0], [-15.386, 4.08, 0.0], [-11.539, 4.08, 0.0], [-5.77, 2.72, 0.0], [-1.923, 2.72, 0.0], [-17.309, 2.72, 0.0], [-13.462, 2.72, 0.0], [-9.616, 2.72, 0.0], [-5.77, 1.36, 1.923], [-1.923, 1.36, 1.923], [-17.309, 1.36, 1.923], [-13.462, 1.36, 1.923], [-9.616, 1.36, 1.923], [-3.846, 0.0, 1.923], [-19.232, 0.0, 1.923], [-15.386, 0.0, 1.923], [-11.539, 0.0, 1.923], [-7.693, 0.0, 1.923], [-3.846, 4.08, 3.846], [0.0, 4.08, 3.846], [-15.386, 4.08, 3.846], [-11.539, 4.08, 3.846], [-7.693, 4.08, 3.846], [-1.923, 2.72, 3.846], [-17.309, 2.72, 3.846], [-13.462, 2.72, 3.846], [-9.616, 2.72, 3.846], [-5.77, 2.72, 3.846], [-1.941, 1.365, 5.76], [-17.302, 1.337, 5.728], [-13.445, 1.342, 5.759], [-9.612, 1.376, 5.824], [-5.794, 1.374, 5.791], [-0.011, 0.017, 5.73], [-15.371, -0.009, 5.764], [-11.521, -0.017, 5.794], [-7.707, -0.014, 5.815], [-3.868, 0.016, 5.758], [-19.236, 4.068, 7.602], [-17.313, 2.72, 7.604], [-1.939, 2.756, 7.655], [-15.378, 4.032, 7.656], [-3.858, 4.112, 7.68], [-11.546, 4.056, 7.732], [-5.77, 2.741, 7.726], [-13.456, 2.677, 7.688], [-7.701, 4.097, 7.795], [-9.619, 2.698, 7.818], [-0.017, 0.036, 9.453], [-17.306, 1.307, 9.453], [-1.895, 1.395, 9.558], [-15.43, 5.385, 9.564], [-3.795, 0.048, 9.588], [-13.526, 1.288, 9.59], [-5.725, 1.42, 9.679], [-11.584, 5.366, 9.694], [-7.661, 0.042, 9.753], [-9.666, 1.334, 9.8], [-19.196, 4.109, 11.303], [-17.372, 2.668, 11.307], [-3.539, 4.122, 11.465], [-13.795, 2.66, 11.457], [-1.75, 2.634, 11.53], [-5.474, 2.833, 11.574], [-11.841, 3.916, 11.567], [-15.586, 4.142, 11.535], [-7.362, 4.332, 11.796], [-9.986, 2.368, 11.944], [-10.179, 0.082, 13.191], [-7.536, 1.007, 13.272], [-4.849, 1.674, 13.567], [-12.66, 5.003, 13.594], [-3.439, 5.132, 13.579], [-13.898, 1.648, 13.574], [-18.87, 4.492, 13.566], [-17.716, 2.276, 13.568], [-8.616, 3.522, 13.861], [-1.451, 2.034, 14.16], [-15.867, 4.724, 14.175], [-11.081, 2.072, 14.867], [-6.161, 4.775, 14.962], [-1.529, 4.776, 15.467], [-15.825, 1.983, 15.471], [-18.285, 0.655, 15.46], [-3.881, 3.33, 15.568], [-13.449, 3.404, 15.552], [-8.677, 0.669, 15.669], [-11.009, 4.759, 15.7], [-6.353, 2.061, 15.709], [-18.296, 3.373, 16.44], [-13.517, 0.652, 16.581], [-3.829, 0.66, 16.622], [-8.698, 3.389, 16.786], [-0.643, 0.679, 17.94], [-15.097, 3.38, 17.989], [-10.289, 0.669, 18.172], [-5.425, 3.392, 18.124], [-16.697, 0.643, 17.94], [-11.922, 3.376, 18.116], [-7.085, 0.664, 18.17], [-2.25, 3.376, 17.994], [-18.292, 3.378, 19.512], [-13.479, 0.672, 19.62], [-8.676, 3.377, 19.76], [-3.875, 0.646, 19.627], [-15.894, 4.747, 20.427], [-11.089, 2.027, 20.567], [-6.267, 4.736, 20.566], [-1.46, 2.014, 20.429], [-18.293, 0.659, 20.496], [-13.499, 3.39, 20.594], [-8.681, 0.658, 20.683], [-3.858, 3.367, 20.6], [-1.439, 4.729, 21.325], [-15.916, 2.03, 21.319], [-11.111, 4.751, 21.459], [-6.253, 2.01, 21.466], [-17.494, 4.743, 22.919], [-12.694, 2.029, 23.029], [-7.879, 4.732, 23.088], [-3.071, 2.007, 22.978], [-14.283, 4.749, 22.977], [-9.482, 2.023, 23.089], [-4.674, 4.727, 23.029], [-19.098, 2.013, 22.919], [-1.491, 4.728, 24.541], [-15.866, 2.028, 24.548], [-11.06, 4.748, 24.687], [-6.305, 2.007, 24.684], [-18.295, 3.376, 25.325], [-13.476, 0.668, 25.412], [-8.682, 3.377, 25.511], [-3.886, 0.645, 25.408], [-15.886, 4.744, 25.44], [-11.081, 2.025, 25.58], [-6.283, 4.731, 25.579], [-1.477, 2.014, 25.441], [-18.3, 0.655, 26.249], [-13.496, 3.389, 26.387], [-8.683, 0.657, 26.496], [-3.868, 3.364, 26.38], [-0.66, 3.379, 27.838], [-15.05, 0.652, 27.89], [-10.274, 3.358, 28.069], [-5.491, 0.651, 28.014], [-16.687, 3.385, 27.836], [-11.876, 0.656, 28.018], [-7.096, 3.394, 28.068], [-2.316, 0.666, 27.884]]}}, {"contact_face": "(010)", "contact_strains_percent": [1.6, -5.9], "area_angstrom2": 104.6, "formula": "Nb24Si130Sn48", "electron_barrier_eV": 0.46, "hole_barrier_eV": 0.66, "interface_energy_J_per_m2": 0.9, "k_mesh": [4, 2, 1], "largest_force_eV_per_angstrom": 0.038, "relaxation_settled": true, "thickest_mixed_layer_angstrom": 0.0, "contact_atoms": 72, "contact_atoms_over_3.6_angstrom_from_the_semiconductors": 48, "structure_from_the_learned_potential": {"lattice_angstrom": [[-7.693, 5.44, 0.0], [-3.846, -10.879, 0.0], [2.845, -0.025, 40.264]], "species": ["Nb", "Nb", "Sn", "Sn", "Sn", "Sn", "Nb", "Nb", "Sn", "Sn", "Sn", "Sn", "Sn", "Sn", "Sn", "Sn", "Nb", "Nb", "Nb", "Nb", "Sn", "Sn", "Si", "Si", "Si", "Si", "Si", "Si", "Si", "Si", "Si", "Si", "Si", "Si", "Si", "Si", "Si", "Si", "Si", "Si", "Si", "Si", "Si", "Si", "Si", "Si", "Si", "Si", "Si", "Si", "Si", "Si", "Si", "Si", "Si", "Si", "Si", "Si", "Si", "Si", "Si", "Si", "Si", "Si", "Si", "Si", "Si", "Si", "Si", "Si", "Si", "Si", "Si", "Si", "Si", "Si", "Si", "Si", "Si", "Si", "Si", "Si", "Si", "Si", "Si", "Si", "Si", "Si", "Si", "Si", "Si", "Si", "Si", "Si", "Si", "Si", "Si", "Si", "Si", "Si", "Si", "Si", "Si", "Si", "Si", "Si", "Si", "Si", "Si", "Si", "Si", "Si", "Si", "Si", "Si", "Si", "Si", "Si", "Si", "Si", "Si", "Si", "Si", "Si", "Si", "Si", "Si", "Si", "Si", "Si", "Si", "Si", "Si", "Si", "Si", "Si", "Si", "Si", "Si", "Si", "Si", "Si", "Si", "Si", "Si", "Si", "Si", "Si", "Si", "Si", "Si", "Si", "Sn", "Sn", "Nb", "Nb", "Nb", "Nb", "Sn", "Sn", "Sn", "Sn", "Sn", "Sn", "Sn", "Sn", "Nb", "Nb", "Nb", "Nb", "Sn", "Sn", "Sn", "Sn", "Sn", "Sn", "Sn", "Sn", "Sn", "Sn", "Sn", "Sn", "Nb", "Nb", "Nb", "Nb", "Sn", "Sn", "Sn", "Sn", "Nb", "Nb", "Nb", "Nb", "Sn", "Sn", "Sn", "Sn", "Sn", "Sn", "Sn", "Sn"], "cartesian_positions_angstrom": [[-1.209, -1.346, -16.325], [-4.529, 2.735, -16.324], [-9.14, 1.149, -16.327], [-8.15, -5.196, -16.33], [-6.24, 0.255, -16.313], [-11.051, -4.305, -16.312], [-3.096, -6.79, -16.276], [-6.488, -2.698, -16.273], [-3.856, -2.018, -15.578], [-5.728, -7.46, -15.577], [-6.715, 3.419, -14.677], [-8.64, -2.031, -14.528], [-6.236, -4.438, -13.806], [-3.358, -5.047, -13.803], [-1.316, 0.346, -13.762], [-4.435, 1.047, -13.769], [-7.888, -6.964, -13.702], [-1.697, -2.522, -13.702], [-5.965, -1.37, -13.656], [-3.621, -8.125, -13.658], [-7.653, 0.774, -13.171], [-9.622, -4.825, -13.164], [-3.861, -1.449, -11.812], [-5.727, -8.06, -11.812], [-7.755, 4.036, -11.641], [-5.685, 2.79, -11.638], [-5.797, -2.86, -11.534], [-3.791, -6.643, -11.536], [-9.623, -2.674, -11.438], [-7.654, -1.384, -11.442], [-1.968, -2.837, -11.277], [-7.62, -6.668, -11.274], [-3.802, -0.048, -9.826], [-5.798, -9.456, -9.826], [-5.681, 1.373, -9.722], [-0.072, 0.004, -9.72], [-9.684, -4.072, -9.565], [-7.605, 0.007, -9.564], [-5.755, -4.061, -9.55], [-3.845, -5.442, -9.551], [-1.89, -4.172, -9.435], [-7.707, -5.334, -9.432], [-5.792, -8.202, -7.774], [-3.811, -1.305, -7.776], [-5.759, 2.717, -7.756], [-7.692, 4.094, -7.756], [-9.621, -2.711, -7.657], [-7.674, -1.359, -7.658], [-5.726, -2.666, -7.668], [-3.875, -6.843, -7.67], [-1.918, -2.699, -7.632], [-7.686, -6.812, -7.631], [-5.755, -4.07, -5.77], [-5.767, 1.375, -5.796], [-1.927, -4.085, -5.744], [-5.765, -9.522, -5.801], [-9.614, -4.089, -5.754], [-3.843, 0.007, -5.799], [-7.682, -5.43, -5.742], [0.005, -0.01, -5.793], [-3.854, -5.445, -5.768], [-7.688, 0.014, -5.753], [-3.846, -1.36, -3.846], [-7.693, -6.8, -3.846], [-7.693, 4.08, -3.846], [-3.846, -6.8, -3.846], [-7.693, -1.36, -3.846], [-5.77, -8.159, -3.846], [-5.77, -2.72, -3.846], [-9.616, -2.72, -3.846], [-1.923, -2.72, -3.846], [-5.77, 2.72, -3.846], [-5.77, -9.519, -1.923], [-5.77, -4.08, -1.923], [-9.616, -4.08, -1.923], [-1.923, -4.08, -1.923], [-5.77, 1.36, -1.923], [-3.846, -5.44, -1.923], [-3.846, 0.0, -1.923], [-7.693, 0.0, -1.923], [0.0, 0.0, -1.923], [-7.693, -5.44, -1.923], [-3.846, -6.8, 0.0], [-3.846, -1.36, 0.0], [-7.693, -1.36, 0.0], [-7.693, 4.08, 0.0], [-7.693, -6.8, 0.0], [-1.923, -2.72, 0.0], [-5.77, -8.159, 0.0], [-5.77, 2.72, 0.0], [-9.616, -2.72, 0.0], [-5.77, -2.72, 0.0], [-1.923, -4.08, 1.923], [-5.77, -9.519, 1.923], [-5.77, 1.36, 1.923], [-9.616, -4.08, 1.923], [-5.77, -4.08, 1.923], [0.0, 0.0, 1.923], [-3.846, -5.44, 1.923], [-7.693, -5.44, 1.923], [-7.693, 0.0, 1.923], [-3.846, 0.0, 1.923], [-7.693, 4.08, 3.846], [-3.846, -6.8, 3.846], [-7.693, -6.8, 3.846], [-7.693, -1.36, 3.846], [-3.846, -1.36, 3.846], [-9.616, -2.72, 3.846], [-1.923, -2.72, 3.846], [-5.77, -2.72, 3.846], [-5.77, 2.72, 3.846], [-5.77, -8.159, 3.846], [-9.621, -4.069, 5.794], [-1.929, -4.093, 5.752], [-5.774, -4.086, 5.799], [-5.761, 1.365, 5.768], [-5.781, -9.53, 5.741], [-7.689, 0.005, 5.744], [-0.002, 0.009, 5.753], [-3.861, -0.011, 5.771], [-7.698, -5.437, 5.801], [-3.85, -5.454, 5.794], [-5.779, -8.148, 7.63], [-7.699, -1.382, 7.63], [-5.739, 2.764, 7.668], [-3.891, -1.413, 7.671], [-7.687, 4.07, 7.654], [-1.943, -2.72, 7.656], [-3.859, -6.797, 7.753], [-9.618, -2.734, 7.756], [-7.671, -6.754, 7.775], [-5.805, -2.774, 7.775], [-1.908, 1.25, 9.427], [-7.727, 0.094, 9.43], [-3.864, -0.014, 9.551], [-5.774, 1.364, 9.549], [-11.47, -5.449, 9.562], [-2.012, -4.087, 9.56], [-9.546, -4.083, 9.719], [-3.935, -5.453, 9.717], [-5.816, -4.036, 9.822], [-7.668, -5.504, 9.829], [-5.836, -8.297, 11.269], [-7.647, -1.248, 11.266], [-1.959, -2.693, 11.437], [-7.684, 4.034, 11.437], [-3.817, -1.222, 11.531], [-5.825, 2.563, 11.533], [-9.556, -2.669, 11.633], [-3.936, -6.867, 11.635], [-5.751, -2.631, 11.799], [-7.731, -6.914, 11.809], [-1.969, -4.843, 13.164], [-3.85, -10.13, 13.175], [-3.662, -2.702, 13.653], [-5.997, 4.053, 13.654], [-5.582, -7.98, 13.693], [-7.921, -1.542, 13.692], [-8.324, -4.408, 13.761], [-5.197, -5.11, 13.761], [-3.392, 0.373, 13.8], [-6.271, 0.982, 13.8], [-0.984, -2.043, 14.531], [-2.906, -7.478, 14.668], [-5.766, -2.046, 15.576], [-7.735, -7.482, 15.578], [-6.521, 2.72, 16.268], [-3.137, -1.368, 16.274], [-8.414, -2.721, 16.317], [-5.09, -6.805, 16.323], [-3.39, -4.321, 16.31], [-5.324, -9.749, 16.328], [-8.184, 0.222, 16.325], [-10.119, -5.208, 16.313], [-4.829, 0.675, 16.997], [-6.748, -4.761, 17.012], [-0.981, -2.045, 18.124], [-2.906, -7.486, 18.119], [-9.194, -7.047, 18.852], [-7.265, -1.611, 18.883], [-4.323, -2.482, 18.857], [-6.257, -7.921, 18.877], [-6.949, 1.34, 18.847], [-8.876, -4.096, 18.852], [-2.716, 0.003, 18.847], [-4.626, -5.432, 18.859], [-1.944, -4.759, 19.517], [-3.874, -10.2, 19.523], [-4.836, 0.672, 20.739], [-6.749, -4.766, 20.739], [-7.522, 0.008, 21.407], [-9.436, -5.437, 21.402], [-4.06, -4.096, 21.415], [-2.151, 1.34, 21.404], [-7.215, 2.958, 21.375], [-9.131, -2.487, 21.407], [-2.46, -1.609, 21.403], [-4.373, -7.051, 21.38], [-5.792, -2.045, 22.13], [-7.715, -7.487, 22.142], [-1.944, -4.767, 23.266], [-3.868, -10.21, 23.241]]}, "structure_relaxed_in_r2scan": {"lattice_angstrom": [[-7.693, 5.44, 0.0], [-3.846, -10.879, 0.0], [2.87, -0.008, 40.173]], "species": ["Nb", "Nb", "Sn", "Sn", "Sn", "Sn", "Nb", "Nb", "Sn", "Sn", "Sn", "Sn", "Sn", "Sn", "Sn", "Sn", "Nb", "Nb", "Nb", "Nb", "Sn", "Sn", "Si", "Si", "Si", "Si", "Si", "Si", "Si", "Si", "Si", "Si", "Si", "Si", "Si", "Si", "Si", "Si", "Si", "Si", "Si", "Si", "Si", "Si", "Si", "Si", "Si", "Si", "Si", "Si", "Si", "Si", "Si", "Si", "Si", "Si", "Si", "Si", "Si", "Si", "Si", "Si", "Si", "Si", "Si", "Si", "Si", "Si", "Si", "Si", "Si", "Si", "Si", "Si", "Si", "Si", "Si", "Si", "Si", "Si", "Si", "Si", "Si", "Si", "Si", "Si", "Si", "Si", "Si", "Si", "Si", "Si", "Si", "Si", "Si", "Si", "Si", "Si", "Si", "Si", "Si", "Si", "Si", "Si", "Si", "Si", "Si", "Si", "Si", "Si", "Si", "Si", "Si", "Si", "Si", "Si", "Si", "Si", "Si", "Si", "Si", "Si", "Si", "Si", "Si", "Si", "Si", "Si", "Si", "Si", "Si", "Si", "Si", "Si", "Si", "Si", "Si", "Si", "Si", "Si", "Si", "Si", "Si", "Si", "Si", "Si", "Si", "Si", "Si", "Si", "Si", "Si", "Sn", "Sn", "Nb", "Nb", "Nb", "Nb", "Sn", "Sn", "Sn", "Sn", "Sn", "Sn", "Sn", "Sn", "Nb", "Nb", "Nb", "Nb", "Sn", "Sn", "Sn", "Sn", "Sn", "Sn", "Sn", "Sn", "Sn", "Sn", "Sn", "Sn", "Nb", "Nb", "Nb", "Nb", "Sn", "Sn", "Sn", "Sn", "Nb", "Nb", "Nb", "Nb", "Sn", "Sn", "Sn", "Sn", "Sn", "Sn", "Sn", "Sn"], "cartesian_positions_angstrom": [[-1.222, -1.359, -16.275], [-4.552, 2.724, -16.273], [-9.124, 1.11, -16.319], [-8.178, -5.185, -16.33], [-6.286, 0.245, -16.391], [-11.028, -4.317, -16.394], [-3.156, -6.813, -16.257], [-6.458, -2.698, -16.261], [-3.853, -2.012, -15.54], [-5.763, -7.506, -15.538], [-6.732, 3.4, -14.633], [-8.653, -2.036, -14.616], [-6.236, -4.425, -13.818], [-3.378, -5.096, -13.811], [-1.147, 0.298, -13.762], [-4.618, 1.061, -13.767], [-7.899, -7.0, -13.646], [-1.718, -2.52, -13.648], [-6.036, -1.377, -13.678], [-3.577, -8.147, -13.679], [-7.799, 0.685, -13.168], [-9.503, -4.764, -13.17], [-3.848, -1.449, -11.819], [-5.767, -8.076, -11.82], [-7.779, 3.968, -11.591], [-5.684, 2.824, -11.594], [-5.779, -2.824, -11.518], [-3.834, -6.698, -11.518], [-9.636, -2.691, -11.418], [-7.672, -1.393, -11.418], [-1.994, -2.846, -11.219], [-7.621, -6.68, -11.216], [-3.805, -0.06, -9.839], [-5.81, -9.459, -9.836], [-5.685, 1.362, -9.721], [-0.084, -0.003, -9.724], [-9.707, -4.065, -9.547], [-7.601, -0.018, -9.548], [-5.762, -4.069, -9.554], [-3.854, -5.454, -9.553], [-1.888, -4.21, -9.415], [-7.728, -5.314, -9.414], [-5.801, -8.213, -7.777], [-3.815, -1.306, -7.779], [-5.765, 2.712, -7.758], [-7.699, 4.089, -7.76], [-9.629, -2.712, -7.64], [-7.677, -1.368, -7.639], [-5.726, -2.671, -7.671], [-3.889, -6.85, -7.67], [-1.924, -2.703, -7.635], [-7.693, -6.817, -7.632], [-5.756, -4.073, -5.771], [-5.769, 1.376, -5.796], [-1.929, -4.087, -5.745], [-5.771, -9.525, -5.8], [-9.622, -4.093, -5.747], [-3.847, 0.004, -5.801], [-7.685, -5.432, -5.744], [-0.001, -0.016, -5.796], [-3.856, -5.448, -5.771], [-7.687, 0.012, -5.748], [-3.846, -1.36, -3.846], [-7.693, -6.8, -3.846], [-7.693, 4.08, -3.846], [-3.846, -6.8, -3.846], [-7.693, -1.36, -3.846], [-5.77, -8.159, -3.846], [-5.77, -2.72, -3.846], [-9.616, -2.72, -3.846], [-1.923, -2.72, -3.846], [-5.77, 2.72, -3.846], [-5.77, -9.519, -1.923], [-5.77, -4.08, -1.923], [-9.616, -4.08, -1.923], [-1.923, -4.08, -1.923], [-5.77, 1.36, -1.923], [-3.846, -5.44, -1.923], [-3.846, 0.0, -1.923], [-7.693, 0.0, -1.923], [0.0, 0.0, -1.923], [-7.693, -5.44, -1.923], [-3.846, -6.8, 0.0], [-3.846, -1.36, 0.0], [-7.693, -1.36, 0.0], [-7.693, 4.08, 0.0], [-7.693, -6.8, 0.0], [-1.923, -2.72, 0.0], [-5.77, -8.159, 0.0], [-5.77, 2.72, 0.0], [-9.616, -2.72, 0.0], [-5.77, -2.72, 0.0], [-1.923, -4.08, 1.923], [-5.77, -9.519, 1.923], [-5.77, 1.36, 1.923], [-9.616, -4.08, 1.923], [-5.77, -4.08, 1.923], [0.0, 0.0, 1.923], [-3.846, -5.44, 1.923], [-7.693, -5.44, 1.923], [-7.693, 0.0, 1.923], [-3.846, 0.0, 1.923], [-7.693, 4.08, 3.846], [-3.846, -6.8, 3.846], [-7.693, -6.8, 3.846], [-7.693, -1.36, 3.846], [-3.846, -1.36, 3.846], [-9.616, -2.72, 3.846], [-1.923, -2.72, 3.846], [-5.77, -2.72, 3.846], [-5.77, 2.72, 3.846], [-5.77, -8.159, 3.846], [-9.618, -4.06, 5.799], [-1.931, -4.09, 5.75], [-5.773, -4.082, 5.803], [-5.76, 1.368, 5.772], [-5.778, -9.526, 5.745], [-7.688, 0.008, 5.745], [0.005, 0.013, 5.748], [-3.859, -0.006, 5.771], [-7.695, -5.432, 5.799], [-3.85, -5.453, 5.795], [-5.775, -8.14, 7.633], [-7.696, -1.374, 7.636], [-5.728, 2.771, 7.671], [-3.891, -1.407, 7.672], [-7.68, 4.074, 7.641], [-1.939, -2.71, 7.642], [-3.857, -6.787, 7.76], [-9.616, -2.724, 7.762], [-7.665, -6.741, 7.778], [-5.803, -2.77, 7.78], [-1.891, 1.234, 9.414], [-7.732, 0.13, 9.418], [-3.857, -0.01, 9.555], [-5.766, 1.374, 9.555], [-11.452, -5.454, 9.549], [-2.02, -4.062, 9.549], [-9.536, -4.075, 9.724], [-3.936, -5.44, 9.725], [-5.817, -4.018, 9.837], [-7.657, -5.499, 9.839], [-5.846, -8.28, 11.216], [-7.627, -1.236, 11.22], [-1.949, -2.689, 11.42], [-7.679, 4.049, 11.418], [-3.841, -1.257, 11.519], [-5.786, 2.618, 11.52], [-9.536, -2.609, 11.592], [-3.938, -6.906, 11.594], [-5.773, -2.632, 11.817], [-7.7, -6.884, 11.821], [-1.822, -4.763, 13.173], [-3.97, -10.198, 13.172], [-3.588, -2.704, 13.68], [-6.047, 4.066, 13.681], [-5.572, -7.959, 13.647], [-7.905, -1.561, 13.65], [-8.482, -4.377, 13.764], [-5.002, -5.142, 13.767], [-3.389, 0.345, 13.82], [-6.246, 1.016, 13.814], [-0.972, -2.041, 14.622], [-2.893, -7.48, 14.634], [-5.773, -2.069, 15.544], [-7.708, -7.451, 15.541], [-6.468, 2.733, 16.261], [-3.168, -1.381, 16.265], [-8.405, -2.721, 16.278], [-5.073, -6.803, 16.275], [-3.339, -4.325, 16.395], [-5.294, -9.774, 16.332], [-8.194, 0.251, 16.322], [-10.138, -5.202, 16.399], [-4.817, 0.677, 17.053], [-6.742, -4.763, 17.037], [-0.969, -2.043, 18.029], [-2.9, -7.486, 18.056], [-9.138, -7.041, 18.792], [-7.236, -1.59, 18.818], [-4.337, -2.486, 18.804], [-6.261, -7.936, 18.808], [-6.965, 1.36, 18.836], [-8.884, -4.082, 18.837], [-2.672, -0.01, 18.835], [-4.604, -5.446, 18.838], [-1.935, -4.76, 19.532], [-3.86, -10.21, 19.53], [-4.821, 0.672, 20.645], [-6.744, -4.758, 20.648], [-7.484, -0.007, 21.342], [-9.412, -5.445, 21.34], [-4.084, -4.079, 21.341], [-2.152, 1.359, 21.338], [-7.214, 2.943, 21.358], [-9.157, -2.487, 21.386], [-2.42, -1.602, 21.373], [-4.341, -7.032, 21.368], [-5.788, -2.046, 22.146], [-7.704, -7.482, 22.121], [-1.94, -4.766, 23.125], [-3.862, -10.204, 23.14]]}}, {"contact_face": "(001)", "contact_strains_percent": [-2.6, -4.6], "area_angstrom2": 104.6, "formula": "Nb25Si130Sn39", "electron_barrier_eV": 0.39, "hole_barrier_eV": 0.73, "interface_energy_J_per_m2": 0.96, "k_mesh": [6, 2, 1], "largest_force_eV_per_angstrom": 0.055, "relaxation_settled": true, "thickest_mixed_layer_angstrom": 1.5, "contact_atoms": 64, "contact_atoms_over_3.6_angstrom_from_the_semiconductors": 33, "structure_from_the_learned_potential": {"lattice_angstrom": [[0.0, 5.44, 0.0], [-19.232, 0.0, 0.0], [-8.375, 0.371, 37.65]], "species": ["Sn", "Sn", "Sn", "Nb", "Nb", "Nb", "Nb", "Nb", "Nb", "Sn", "Sn", "Nb", "Nb", "Sn", "Sn", "Si", "Si", "Si", "Si", "Si", "Si", "Si", "Si", "Si", "Si", "Si", "Si", "Si", "Si", "Si", "Si", "Si", "Si", "Si", "Si", "Si", "Si", "Si", "Si", "Si", "Si", "Si", "Si", "Si", "Si", "Si", "Si", "Si", "Si", "Si", "Si", "Si", "Si", "Si", "Si", "Si", "Si", "Si", "Si", "Si", "Si", "Si", "Si", "Si", "Si", "Si", "Si", "Si", "Si", "Si", "Si", "Si", "Si", "Si", "Si", "Si", "Si", "Si", "Si", "Si", "Si", "Si", "Si", "Si", "Si", "Si", "Si", "Si", "Si", "Si", "Si", "Si", "Si", "Si", "Si", "Si", "Si", "Si", "Si", "Si", "Si", "Si", "Si", "Si", "Si", "Si", "Si", "Si", "Si", "Si", "Si", "Si", "Si", "Si", "Si", "Si", "Si", "Si", "Si", "Si", "Si", "Si", "Si", "Si", "Si", "Si", "Si", "Si", "Si", "Si", "Si", "Si", "Si", "Si", "Si", "Nb", "Si", "Si", "Si", "Si", "Si", "Si", "Si", "Si", "Si", "Si", "Sn", "Sn", "Sn", "Nb", "Sn", "Nb", "Nb", "Nb", "Nb", "Nb", "Nb", "Nb", "Sn", "Sn", "Sn", "Sn", "Sn", "Sn", "Sn", "Sn", "Sn", "Sn", "Sn", "Sn", "Sn", "Sn", "Sn", "Sn", "Nb", "Nb", "Nb", "Nb", "Nb", "Nb", "Nb", "Nb", "Sn", "Sn", "Sn", "Sn", "Sn", "Sn", "Sn", "Sn", "Sn", "Sn", "Sn", "Sn"], "cartesian_positions_angstrom": [[-16.362, 0.688, -15.081], [-1.692, 3.452, -15.018], [-11.777, 3.309, -14.944], [-16.358, 3.407, -13.953], [-14.075, 1.856, -13.812], [-18.652, 4.926, -13.872], [-6.703, 3.394, -13.766], [-11.436, 0.676, -13.635], [-2.044, 0.66, -13.685], [-8.3, 0.985, -13.574], [-5.115, 0.408, -13.682], [-3.988, 3.003, -13.446], [-9.449, 3.852, -13.441], [-13.812, 4.535, -13.034], [-18.883, 2.247, -13.07], [-16.454, 1.86, -11.9], [-16.24, 4.98, -11.914], [-3.134, 4.616, -11.68], [-10.313, 2.204, -11.675], [-0.723, 4.554, -11.678], [-12.728, 2.248, -11.645], [-11.353, 4.385, -11.582], [-2.093, 2.416, -11.611], [-5.67, 2.684, -11.572], [-7.743, 4.176, -11.586], [-15.43, 5.384, -9.673], [-17.248, 1.428, -9.668], [-5.746, 1.365, -9.637], [-7.691, 0.026, -9.636], [-13.426, 1.256, -9.614], [-0.019, 0.11, -9.637], [-9.661, 1.328, -9.584], [-3.783, 0.049, -9.586], [-1.934, 1.463, -9.484], [-11.506, 5.35, -9.465], [-13.469, 2.651, -7.704], [-19.215, 4.161, -7.717], [-5.764, 2.725, -7.704], [-17.322, 2.764, -7.729], [-7.681, 4.089, -7.709], [-15.365, 4.044, -7.733], [-9.587, 2.707, -7.684], [-3.859, 4.105, -7.689], [-1.908, 2.824, -7.625], [-11.54, 3.982, -7.613], [-13.47, 1.335, -5.76], [-9.602, 1.342, -5.766], [-5.772, 1.372, -5.772], [-1.916, 1.38, -5.766], [-17.299, 1.38, -5.797], [-11.538, -0.012, -5.759], [-7.681, -0.007, -5.77], [-3.85, 0.023, -5.766], [0.013, 0.028, -5.763], [-15.39, -0.017, -5.796], [-11.539, 4.08, -3.846], [-7.693, 4.08, -3.846], [-3.846, 4.08, -3.846], [0.0, 4.08, -3.846], [-15.386, 4.08, -3.846], [-9.616, 2.72, -3.846], [-5.77, 2.72, -3.846], [-1.923, 2.72, -3.846], [-17.309, 2.72, -3.846], [-13.462, 2.72, -3.846], [-9.616, 1.36, -1.923], [-5.77, 1.36, -1.923], [-1.923, 1.36, -1.923], [-17.309, 1.36, -1.923], [-13.462, 1.36, -1.923], [-7.693, 0.0, -1.923], [-3.846, 0.0, -1.923], [-19.232, 0.0, -1.923], [-15.386, 0.0, -1.923], [-11.539, 0.0, -1.923], [-7.693, 4.08, 0.0], [-3.846, 4.08, 0.0], [0.0, 4.08, 0.0], [-15.386, 4.08, 0.0], [-11.539, 4.08, 0.0], [-5.77, 2.72, 0.0], [-1.923, 2.72, 0.0], [-17.309, 2.72, 0.0], [-13.462, 2.72, 0.0], [-9.616, 2.72, 0.0], [-5.77, 1.36, 1.923], [-1.923, 1.36, 1.923], [-17.309, 1.36, 1.923], [-13.462, 1.36, 1.923], [-9.616, 1.36, 1.923], [-3.846, 0.0, 1.923], [-19.232, 0.0, 1.923], [-15.386, 0.0, 1.923], [-11.539, 0.0, 1.923], [-7.693, 0.0, 1.923], [-3.846, 4.08, 3.846], [0.0, 4.08, 3.846], [-15.386, 4.08, 3.846], [-11.539, 4.08, 3.846], [-7.693, 4.08, 3.846], [-1.923, 2.72, 3.846], [-17.309, 2.72, 3.846], [-13.462, 2.72, 3.846], [-9.616, 2.72, 3.846], [-5.77, 2.72, 3.846], [-1.918, 1.363, 5.782], [-17.334, 1.366, 5.798], [-13.467, 1.342, 5.758], [-9.616, 1.364, 5.773], [-5.762, 1.359, 5.768], [-0.012, -0.012, 5.797], [-15.408, -0.0, 5.767], [-11.533, 0.002, 5.758], [-7.693, 0.01, 5.747], [-3.84, 0.003, 5.77], [-15.403, 4.034, 7.655], [-7.69, 4.067, 7.64], [-11.537, 4.07, 7.665], [-13.456, 2.73, 7.654], [-3.849, 4.074, 7.691], [-5.769, 2.713, 7.694], [-17.349, 2.716, 7.751], [-9.615, 2.707, 7.715], [-1.926, 2.72, 7.734], [-0.014, 4.114, 7.776], [-15.353, 0.012, 9.49], [-7.674, 5.425, 9.55], [-13.482, 1.383, 9.561], [-3.822, 0.036, 9.579], [-11.567, 5.427, 9.576], [-9.641, 1.284, 9.618], [-5.759, 1.362, 9.64], [-17.244, 1.38, 9.703], [-19.242, 0.065, 9.736], [-1.94, 1.506, 9.77], [-1.815, 3.988, 10.893], [-7.743, 3.702, 11.119], [-11.426, 4.234, 11.573], [-14.033, 2.427, 11.604], [-15.173, 4.586, 11.636], [-9.645, 2.49, 11.614], [-5.763, 2.594, 11.64], [-16.491, 2.447, 11.736], [-4.4, 4.554, 11.738], [-19.183, 2.464, 11.9], [-0.683, 0.281, 12.352], [-2.922, 2.352, 12.94], [-8.002, 5.339, 13.095], [-17.382, 4.914, 13.319], [-13.158, 4.027, 13.371], [-12.155, 1.261, 13.431], [-15.031, 1.0, 13.712], [-7.795, 2.558, 13.651], [-2.972, 5.124, 13.839], [-5.391, 1.022, 13.778], [-10.408, 3.666, 13.886], [-17.594, 2.231, 14.066], [-0.62, 3.769, 14.077], [-5.367, 3.736, 14.845], [-15.299, 3.658, 15.111], [-9.892, 0.999, 15.116], [-0.775, 1.06, 15.181], [-16.725, 0.92, 16.478], [-12.022, 3.73, 16.317], [-6.963, 1.095, 16.297], [-2.303, 3.754, 16.414], [-18.339, 3.687, 16.564], [-13.603, 0.996, 16.399], [-8.645, 3.753, 16.29], [-3.85, 1.032, 16.337], [-0.658, 0.964, 18.114], [-15.123, 3.698, 18.041], [-10.306, 1.069, 18.026], [-5.469, 3.758, 17.887], [-17.503, 5.035, 18.969], [-12.7, 2.396, 18.859], [-7.881, 5.144, 18.73], [-3.084, 2.36, 18.813], [-17.494, 2.316, 19.022], [-12.703, 5.104, 18.85], [-7.876, 2.426, 18.814], [-3.09, 5.082, 18.894], [-0.692, 3.677, 19.784], [-15.08, 0.982, 19.583], [-10.288, 3.792, 19.672], [-5.492, 1.037, 19.661], [-18.359, 0.904, 21.435], [-13.516, 3.763, 21.367], [-8.663, 1.11, 21.31], [-3.891, 3.697, 21.297], [-16.644, 3.675, 21.436], [-11.811, 1.071, 21.3], [-7.096, 3.816, 21.25], [-2.314, 0.958, 21.385]]}, "structure_relaxed_in_r2scan": {"lattice_angstrom": [[0.0, 5.44, 0.0], [-19.232, 0.0, 0.0], [-8.341, 0.391, 37.665]], "species": ["Sn", "Sn", "Sn", "Nb", "Nb", "Nb", "Nb", "Nb", "Nb", "Sn", "Sn", "Nb", "Nb", "Sn", "Sn", "Si", "Si", "Si", "Si", "Si", "Si", "Si", "Si", "Si", "Si", "Si", "Si", "Si", "Si", "Si", "Si", "Si", "Si", "Si", "Si", "Si", "Si", "Si", "Si", "Si", "Si", "Si", "Si", "Si", "Si", "Si", "Si", "Si", "Si", "Si", "Si", "Si", "Si", "Si", "Si", "Si", "Si", "Si", "Si", "Si", "Si", "Si", "Si", "Si", "Si", "Si", "Si", "Si", "Si", "Si", "Si", "Si", "Si", "Si", "Si", "Si", "Si", "Si", "Si", "Si", "Si", "Si", "Si", "Si", "Si", "Si", "Si", "Si", "Si", "Si", "Si", "Si", "Si", "Si", "Si", "Si", "Si", "Si", "Si", "Si", "Si", "Si", "Si", "Si", "Si", "Si", "Si", "Si", "Si", "Si", "Si", "Si", "Si", "Si", "Si", "Si", "Si", "Si", "Si", "Si", "Si", "Si", "Si", "Si", "Si", "Si", "Si", "Si", "Si", "Si", "Si", "Si", "Si", "Si", "Si", "Nb", "Si", "Si", "Si", "Si", "Si", "Si", "Si", "Si", "Si", "Si", "Sn", "Sn", "Sn", "Nb", "Sn", "Nb", "Nb", "Nb", "Nb", "Nb", "Nb", "Nb", "Sn", "Sn", "Sn", "Sn", "Sn", "Sn", "Sn", "Sn", "Sn", "Sn", "Sn", "Sn", "Sn", "Sn", "Sn", "Sn", "Nb", "Nb", "Nb", "Nb", "Nb", "Nb", "Nb", "Nb", "Sn", "Sn", "Sn", "Sn", "Sn", "Sn", "Sn", "Sn", "Sn", "Sn", "Sn", "Sn"], "cartesian_positions_angstrom": [[-16.402, 0.703, -15.055], [-1.715, 3.478, -14.988], [-11.769, 3.272, -14.897], [-16.379, 3.422, -13.927], [-14.099, 1.804, -13.785], [-18.685, 4.954, -13.866], [-6.699, 3.376, -13.752], [-11.449, 0.634, -13.635], [-2.079, 0.695, -13.682], [-8.283, 0.983, -13.578], [-5.187, 0.406, -13.733], [-3.984, 2.969, -13.432], [-9.443, 3.86, -13.426], [-13.762, 4.475, -13.002], [-18.937, 2.272, -13.052], [-16.463, 1.891, -11.908], [-16.225, 5.0, -11.944], [-3.174, 4.598, -11.683], [-10.302, 2.205, -11.685], [-0.753, 4.576, -11.691], [-12.725, 2.214, -11.658], [-11.345, 4.376, -11.58], [-2.107, 2.416, -11.602], [-5.702, 2.618, -11.596], [-7.696, 4.236, -11.62], [-15.425, 5.372, -9.687], [-17.249, 1.433, -9.678], [-5.746, 1.359, -9.629], [-7.694, 0.022, -9.634], [-13.429, 1.253, -9.614], [-0.016, 0.103, -9.644], [-9.672, 1.326, -9.579], [-3.779, 0.041, -9.575], [-1.929, 1.468, -9.482], [-11.516, 5.33, -9.464], [-13.478, 2.646, -7.706], [-19.208, 4.159, -7.721], [-5.763, 2.726, -7.701], [-17.32, 2.755, -7.728], [-7.688, 4.083, -7.708], [-15.369, 4.047, -7.735], [-9.592, 2.701, -7.681], [-3.856, 4.101, -7.681], [-1.902, 2.824, -7.619], [-11.546, 3.974, -7.607], [-13.475, 1.332, -5.762], [-9.603, 1.337, -5.766], [-5.774, 1.371, -5.772], [-1.912, 1.377, -5.763], [-17.3, 1.38, -5.794], [-11.542, -0.013, -5.759], [-7.681, -0.01, -5.772], [-3.849, 0.024, -5.766], [0.016, 0.026, -5.767], [-15.392, -0.02, -5.796], [-11.539, 4.08, -3.846], [-7.693, 4.08, -3.846], [-3.846, 4.08, -3.846], [0.0, 4.08, -3.846], [-15.386, 4.08, -3.846], [-9.616, 2.72, -3.846], [-5.77, 2.72, -3.846], [-1.923, 2.72, -3.846], [-17.309, 2.72, -3.846], [-13.462, 2.72, -3.846], [-9.616, 1.36, -1.923], [-5.77, 1.36, -1.923], [-1.923, 1.36, -1.923], [-17.309, 1.36, -1.923], [-13.462, 1.36, -1.923], [-7.693, 0.0, -1.923], [-3.846, 0.0, -1.923], [-19.232, 0.0, -1.923], [-15.386, 0.0, -1.923], [-11.539, 0.0, -1.923], [-7.693, 4.08, 0.0], [-3.846, 4.08, 0.0], [0.0, 4.08, 0.0], [-15.386, 4.08, 0.0], [-11.539, 4.08, 0.0], [-5.77, 2.72, 0.0], [-1.923, 2.72, 0.0], [-17.309, 2.72, 0.0], [-13.462, 2.72, 0.0], [-9.616, 2.72, 0.0], [-5.77, 1.36, 1.923], [-1.923, 1.36, 1.923], [-17.309, 1.36, 1.923], [-13.462, 1.36, 1.923], [-9.616, 1.36, 1.923], [-3.846, 0.0, 1.923], [-19.232, 0.0, 1.923], [-15.386, 0.0, 1.923], [-11.539, 0.0, 1.923], [-7.693, 0.0, 1.923], [-3.846, 4.08, 3.846], [0.0, 4.08, 3.846], [-15.386, 4.08, 3.846], [-11.539, 4.08, 3.846], [-7.693, 4.08, 3.846], [-1.923, 2.72, 3.846], [-17.309, 2.72, 3.846], [-13.462, 2.72, 3.846], [-9.616, 2.72, 3.846], [-5.77, 2.72, 3.846], [-1.922, 1.359, 5.78], [-17.342, 1.362, 5.797], [-13.474, 1.332, 5.75], [-9.622, 1.374, 5.778], [-5.773, 1.364, 5.775], [-0.017, -0.021, 5.79], [-15.416, -0.004, 5.764], [-11.535, 0.004, 5.754], [-7.706, 0.014, 5.75], [-3.849, 0.001, 5.779], [-15.411, 4.019, 7.639], [-7.712, 4.098, 7.665], [-11.552, 4.06, 7.648], [-13.464, 2.718, 7.638], [-3.856, 4.07, 7.704], [-5.799, 2.736, 7.695], [-17.36, 2.707, 7.751], [-9.626, 2.708, 7.731], [-1.946, 2.685, 7.743], [-0.031, 4.11, 7.772], [-15.368, -0.016, 9.477], [-7.676, 5.453, 9.593], [-13.502, 1.371, 9.54], [-3.867, 0.032, 9.603], [-11.593, 5.399, 9.564], [-9.674, 1.284, 9.641], [-5.768, 1.418, 9.647], [-17.247, 1.367, 9.702], [-19.246, 0.05, 9.721], [-1.952, 1.473, 9.812], [-1.778, 3.964, 10.807], [-7.672, 3.62, 11.046], [-11.441, 4.158, 11.532], [-14.034, 2.418, 11.591], [-15.148, 4.576, 11.626], [-9.594, 2.511, 11.623], [-5.672, 2.61, 11.677], [-16.502, 2.429, 11.735], [-4.409, 4.63, 11.779], [-19.208, 2.394, 11.952], [-0.807, 0.231, 12.345], [-2.892, 2.384, 12.97], [-8.004, 5.373, 12.991], [-17.379, 4.936, 13.27], [-13.139, 3.995, 13.336], [-12.176, 1.244, 13.58], [-15.018, 1.003, 13.692], [-7.764, 2.593, 13.621], [-2.943, 5.128, 13.868], [-5.369, 1.032, 13.778], [-10.426, 3.726, 13.864], [-17.549, 2.258, 14.071], [-0.589, 3.776, 14.088], [-5.342, 3.752, 14.818], [-15.293, 3.694, 15.081], [-9.826, 1.056, 15.08], [-0.696, 1.057, 15.158], [-16.711, 0.978, 16.505], [-11.934, 3.753, 16.359], [-6.924, 1.108, 16.298], [-2.283, 3.753, 16.434], [-18.305, 3.71, 16.57], [-13.605, 1.037, 16.435], [-8.613, 3.784, 16.26], [-3.815, 1.039, 16.359], [-0.638, 0.991, 18.099], [-15.095, 3.723, 18.019], [-10.288, 1.097, 17.968], [-5.453, 3.766, 17.863], [-17.48, 5.066, 18.992], [-12.67, 2.416, 18.874], [-7.863, 5.16, 18.736], [-3.071, 2.373, 18.839], [-17.476, 2.345, 19.049], [-12.676, 5.132, 18.866], [-7.863, 2.441, 18.82], [-3.073, 5.096, 18.928], [-0.674, 3.694, 19.844], [-15.054, 1.015, 19.702], [-10.266, 3.817, 19.71], [-5.483, 1.052, 19.7], [-18.374, 0.933, 21.45], [-13.491, 3.771, 21.37], [-8.673, 1.119, 21.308], [-3.872, 3.702, 21.331], [-16.599, 3.708, 21.437], [-11.761, 1.088, 21.3], [-7.093, 3.857, 21.265], [-2.281, 0.981, 21.404]]}}, {"contact_face": "(011)", "contact_strains_percent": [6.9, -4.6], "area_angstrom2": 62.8, "formula": "Nb12Si78Sn24", "electron_barrier_eV": 0.54, "hole_barrier_eV": 0.58, "interface_energy_J_per_m2": 0.88, "k_mesh": [6, 2, 1], "largest_force_eV_per_angstrom": 0.083, "relaxation_settled": true, "thickest_mixed_layer_angstrom": 0.0, "contact_atoms": 36, "contact_atoms_over_3.6_angstrom_from_the_semiconductors": 24, "structure_from_the_learned_potential": {"lattice_angstrom": [[0.0, 5.44, 0.0], [-11.539, 0.0, 0.0], [3.758, -2.75, 38.392]], "species": ["Sn", "Sn", "Nb", "Nb", "Sn", "Sn", "Sn", "Sn", "Nb", "Nb", "Sn", "Sn", "Si", "Si", "Si", "Si", "Si", "Si", "Si", "Si", "Si", "Si", "Si", "Si", "Si", "Si", "Si", "Si", "Si", "Si", "Si", "Si", "Si", "Si", "Si", "Si", "Si", "Si", "Si", "Si", "Si", "Si", "Si", "Si", "Si", "Si", "Si", "Si", "Si", "Si", "Si", "Si", "Si", "Si", "Si", "Si", "Si", "Si", "Si", "Si", "Si", "Si", "Si", "Si", "Si", "Si", "Si", "Si", "Si", "Si", "Si", "Si", "Si", "Si", "Si", "Si", "Si", "Si", "Si", "Si", "Si", "Si", "Si", "Si", "Si", "Si", "Si", "Si", "Si", "Si", "Sn", "Sn", "Nb", "Nb", "Sn", "Sn", "Sn", "Sn", "Nb", "Nb", "Sn", "Sn", "Sn", "Sn", "Nb", "Nb", "Sn", "Sn", "Sn", "Sn", "Nb", "Nb", "Sn", "Sn"], "cartesian_positions_angstrom": [[-7.853, 4.076, -16.392], [-2.078, 2.75, -16.394], [-2.953, 0.008, -15.924], [-8.719, 1.376, -15.92], [-5.583, 1.483, -15.571], [-11.354, 5.35, -15.571], [-10.616, 2.679, -14.199], [-4.844, 4.154, -14.192], [-7.523, 2.805, -13.662], [-1.75, 4.022, -13.658], [-1.951, 1.268, -13.506], [-7.703, 0.124, -13.496], [-5.761, 2.63, -11.617], [0.015, 4.189, -11.62], [-9.581, 2.752, -11.607], [-3.815, 4.067, -11.606], [-1.87, 2.793, -11.315], [-7.641, 4.03, -11.312], [-9.626, 1.387, -9.667], [-3.857, 5.43, -9.665], [-5.757, 1.37, -9.637], [-11.525, 5.444, -9.637], [-1.922, 1.309, -9.552], [-7.694, 0.066, -9.544], [-9.612, 2.726, -7.716], [-5.759, 2.723, -7.704], [-3.841, 4.086, -7.716], [-11.53, 4.088, -7.705], [-1.918, 2.73, -7.674], [-7.686, 4.08, -7.671], [-1.919, 1.358, -5.763], [-9.614, 1.366, -5.782], [-5.764, 1.365, -5.775], [0.005, 0.001, -5.773], [-7.69, 0.009, -5.76], [-3.844, 0.001, -5.779], [0.0, 4.08, -3.846], [-7.693, 4.08, -3.846], [-3.846, 4.08, -3.846], [-9.616, 2.72, -3.846], [-5.77, 2.72, -3.846], [-1.923, 2.72, -3.846], [-9.616, 1.36, -1.923], [-5.77, 1.36, -1.923], [-1.923, 1.36, -1.923], [-7.693, 0.0, -1.923], [-3.846, 0.0, -1.923], [0.0, 0.0, -1.923], [-7.693, 4.08, 0.0], [-3.846, 4.08, 0.0], [0.0, 4.08, 0.0], [-5.77, 2.72, 0.0], [-1.923, 2.72, 0.0], [-9.616, 2.72, 0.0], [-5.77, 1.36, 1.923], [-1.923, 1.36, 1.923], [-9.616, 1.36, 1.923], [-3.846, 0.0, 1.923], [0.0, 0.0, 1.923], [-7.693, 0.0, 1.923], [-3.846, 4.08, 3.846], [0.0, 4.08, 3.846], [-7.693, 4.08, 3.846], [-1.923, 2.72, 3.846], [-9.616, 2.72, 3.846], [-5.77, 2.72, 3.846], [-1.925, 1.36, 5.78], [-9.619, 1.352, 5.76], [-5.775, 1.359, 5.773], [-0.006, -0.004, 5.776], [-7.696, -0.005, 5.782], [-3.85, 0.002, 5.763], [-3.851, 4.068, 7.672], [-9.622, 2.719, 7.673], [-0.01, 4.077, 7.706], [-7.697, 4.074, 7.716], [-5.78, 2.711, 7.706], [-1.928, 2.713, 7.718], [-3.848, 0.05, 9.548], [-9.618, 1.294, 9.548], [-5.783, 1.353, 9.636], [-0.015, 5.43, 9.64], [-7.684, 5.414, 9.666], [-1.915, 1.37, 9.667], [-3.899, 4.004, 11.311], [-9.667, 2.776, 11.312], [-7.722, 4.043, 11.603], [-1.955, 2.736, 11.605], [-5.781, 2.602, 11.618], [-11.549, 4.174, 11.622], [-3.852, 0.101, 13.494], [-9.605, 1.24, 13.494], [-9.794, 3.996, 13.659], [-4.029, 2.786, 13.658], [-0.93, 2.638, 14.191], [-6.698, 4.142, 14.193], [-0.191, 5.314, 15.568], [-5.958, 1.469, 15.574], [-2.831, 1.35, 15.919], [-8.599, -0.014, 15.921], [-3.694, 4.046, 16.394], [-9.47, 2.728, 16.401], [-0.788, 2.688, 17.68], [-6.557, 4.085, 17.684], [-1.671, 5.423, 18.117], [-7.436, 1.35, 18.121], [-10.093, 5.398, 18.442], [-4.322, 1.372, 18.444], [-9.234, 2.676, 19.951], [-3.462, 4.094, 19.951], [-0.353, 4.072, 20.269], [-6.119, 2.7, 20.273], [-1.238, 1.365, 20.709], [-7.011, 5.406, 20.717]]}, "structure_relaxed_in_r2scan": {"lattice_angstrom": [[0.0, 5.44, 0.0], [-11.539, 0.0, 0.0], [3.751, -2.744, 38.384]], "species": ["Sn", "Sn", "Nb", "Nb", "Sn", "Sn", "Sn", "Sn", "Nb", "Nb", "Sn", "Sn", "Si", "Si", "Si", "Si", "Si", "Si", "Si", "Si", "Si", "Si", "Si", "Si", "Si", "Si", "Si", "Si", "Si", "Si", "Si", "Si", "Si", "Si", "Si", "Si", "Si", "Si", "Si", "Si", "Si", "Si", "Si", "Si", "Si", "Si", "Si", "Si", "Si", "Si", "Si", "Si", "Si", "Si", "Si", "Si", "Si", "Si", "Si", "Si", "Si", "Si", "Si", "Si", "Si", "Si", "Si", "Si", "Si", "Si", "Si", "Si", "Si", "Si", "Si", "Si", "Si", "Si", "Si", "Si", "Si", "Si", "Si", "Si", "Si", "Si", "Si", "Si", "Si", "Si", "Sn", "Sn", "Nb", "Nb", "Sn", "Sn", "Sn", "Sn", "Nb", "Nb", "Sn", "Sn", "Sn", "Sn", "Nb", "Nb", "Sn", "Sn", "Sn", "Sn", "Nb", "Nb", "Sn", "Sn"], "cartesian_positions_angstrom": [[-7.85, 4.074, -16.423], [-2.081, 2.748, -16.423], [-2.945, 0.004, -15.921], [-8.713, 1.377, -15.92], [-5.602, 1.441, -15.589], [-11.372, 5.382, -15.588], [-10.602, 2.72, -14.218], [-4.833, 4.104, -14.216], [-7.529, 2.804, -13.671], [-1.756, 4.013, -13.671], [-2.036, 1.258, -13.454], [-7.807, 0.12, -13.449], [-5.75, 2.617, -11.627], [0.021, 4.192, -11.626], [-9.579, 2.764, -11.596], [-3.811, 4.045, -11.598], [-1.843, 2.824, -11.27], [-7.613, 3.988, -11.269], [-9.625, 1.395, -9.669], [-3.856, 5.414, -9.67], [-5.75, 1.369, -9.644], [-11.519, 5.441, -9.643], [-1.923, 1.295, -9.543], [-7.692, 0.076, -9.54], [-9.612, 2.723, -7.714], [-5.758, 2.723, -7.71], [-3.841, 4.085, -7.716], [-11.527, 4.086, -7.709], [-1.918, 2.729, -7.677], [-7.689, 4.08, -7.676], [-1.92, 1.358, -5.764], [-9.615, 1.365, -5.781], [-5.764, 1.367, -5.778], [0.005, -0.002, -5.776], [-7.689, 0.007, -5.761], [-3.845, -0.002, -5.779], [0.0, 4.08, -3.846], [-7.693, 4.08, -3.846], [-3.846, 4.08, -3.846], [-9.616, 2.72, -3.846], [-5.77, 2.72, -3.846], [-1.923, 2.72, -3.846], [-9.616, 1.36, -1.923], [-5.77, 1.36, -1.923], [-1.923, 1.36, -1.923], [-7.693, 0.0, -1.923], [-3.846, 0.0, -1.923], [0.0, 0.0, -1.923], [-7.693, 4.08, 0.0], [-3.846, 4.08, 0.0], [0.0, 4.08, 0.0], [-5.77, 2.72, 0.0], [-1.923, 2.72, 0.0], [-9.616, 2.72, 0.0], [-5.77, 1.36, 1.923], [-1.923, 1.36, 1.923], [-9.616, 1.36, 1.923], [-3.846, 0.0, 1.923], [0.0, 0.0, 1.923], [-7.693, 0.0, 1.923], [-3.846, 4.08, 3.846], [0.0, 4.08, 3.846], [-7.693, 4.08, 3.846], [-1.923, 2.72, 3.846], [-9.616, 2.72, 3.846], [-5.77, 2.72, 3.846], [-1.925, 1.361, 5.78], [-9.62, 1.353, 5.762], [-5.775, 1.363, 5.776], [-0.006, -0.006, 5.778], [-7.694, -0.005, 5.781], [-3.85, 0.003, 5.763], [-3.851, 4.072, 7.676], [-9.621, 2.721, 7.676], [-0.013, 4.078, 7.71], [-7.699, 4.078, 7.715], [-5.783, 2.715, 7.71], [-1.929, 2.714, 7.715], [-3.849, 0.066, 9.542], [-9.618, 1.286, 9.541], [-5.791, 1.36, 9.644], [-0.021, 5.432, 9.644], [-7.685, 5.405, 9.67], [-1.915, 1.387, 9.67], [-3.928, 3.979, 11.271], [-9.698, 2.811, 11.271], [-7.731, 4.035, 11.597], [-1.961, 2.756, 11.598], [-5.791, 2.607, 11.628], [-11.56, 4.184, 11.628], [-3.734, 0.103, 13.452], [-9.505, 1.24, 13.452], [-9.785, 3.995, 13.671], [-4.017, 2.787, 13.671], [-0.941, 2.695, 14.217], [-6.711, 4.082, 14.219], [-0.174, 5.357, 15.59], [-5.944, 1.419, 15.589], [-2.83, 1.356, 15.921], [-8.6, -0.018, 15.921], [-3.693, 4.053, 16.421], [-9.464, 2.725, 16.423], [-0.784, 2.712, 17.648], [-6.557, 4.065, 17.651], [-1.671, 5.438, 18.132], [-7.44, 1.339, 18.132], [-10.097, 5.384, 18.429], [-4.326, 1.393, 18.429], [-9.235, 2.663, 19.958], [-3.465, 4.11, 19.956], [-0.352, 4.057, 20.252], [-6.121, 2.717, 20.253], [-1.236, 1.342, 20.737], [-7.007, 5.432, 20.738]]}}], "notes_on_the_results": {"notes": ["in 1 of its 4 cells the two crystals have mixed, so the interface isn't abrupt: the barrier there is that of the mixed layer found, and not of the contact's own crystal and face, and the interface energy includes the heat of that reaction, as far as this thin cell and short search let it go", "the search could add or remove atoms at the chemical potentials given, as if from a reservoir, and the interface energy includes what that gained; had the two crystals been their only source, with pure elements left over, the same cells would give 0.97 J/m², or less if those elements reacted in turn"]}, "run_times": ["structure search with the learned potential PET-MAD, 5 runs (114 to 236 atoms): 516 to 2,155 s each on 16 vCPUs (AMD EPYC).", "r²SCAN relaxation in our DFT code (236 atoms): 403 s on 60 vCPUs (AMD EPYC).", "r²SCAN single point in our DFT code (236 atoms): 779 s on 60 vCPUs (Intel Xeon).", "r²SCAN relaxation in our DFT code, 3 runs (114 to 202 atoms): 234 to 441 s each on 16 vCPUs (Intel Xeon).", "r²SCAN single point in our DFT code, 3 runs (114 to 202 atoms): 192 to 316 s each on 16 vCPUs (AMD EPYC, Intel Xeon)."]}